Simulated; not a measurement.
{"formula": "FeSi", "space_group": "P2_13", "property": "the electronic and static permittivities, Born charges and optical vibrations at Γ", "method": {"name": "the dielectric response, starting from the crystal as relaxed in HSE06+D3", "program": "Our DFT code for the ground state", "in_general": "Perturbation theory gives the electronic permittivity and, except in most magnets, the Born charges. Where it can't take the ground state's functional, another stands in. Harmonic vibrations give the ions' part. Against measurements, r²SCAN's electronic permittivity was typically 5% off (HSE06's 2%), at worst 31% high or 66% low, and the top frequency 3%. Across 120 crystals, r²SCAN's static permittivity was typically 4% off below 20, and 21% above. Our DFT code gives the electrons' response and force constants. A repeat uses VASP. Our own scripts take slopes where runs give only forces or Berry phases, impose symmetry and sum rules, find the modes, and apply Gonze and Lee's formulas."}, "values": {"electronic_permittivity": null, "static_permittivity": null, "refractive_index": null, "birefringence": null, "lowest_optical_vibration_at_Γ_in_cm⁻¹": null, "highest_vibration_at_Γ_without_the_longitudinal_shift_in_cm⁻¹": null, "highest_vibration_at_Γ_with_the_longitudinal_shift_in_cm⁻¹": null}, "structure": {"cell": {"a": 4.427}, "sites": [["Fe", "4a", 0.1101, 0.1101, 0.1101], ["Si", "4a", 0.4037, 0.4037, 0.4037]], "relaxed_in": "HSE06+D3", "starting_structure": "a calculated one from the Materials Project"}, "notes_on_the_results": {"notes": ["Permittivity: no result. Its electrons found their state only from a start with a U, so the response's own runs could settle in another."]}}